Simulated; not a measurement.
{"formula": "Cu3SnSe3S", "space_group": "Cm", "property": "Mössbauer parameters", "of": {"nucleus": "119Sn"}, "method": {"name": "r²SCAN", "program": "dft", "known_error": "In our tests its isomer shifts missed 27 measured ones by 0.12 mm/s on average, and its splittings were typically a quarter off, and too large for tin(II)."}, "notes": ["The parameters are for atoms at rest. Velocities are for the γ ray of 23.87 keV. The splitting has the sign of eQVzz, for the excited level's tabulated quadrupole moment Q of −132 mb (Stone, IAEA, INDC(NDS)-0833, 2021).", "The isomer shift is against CaSnO₃ or SnO₂, from the density at the nucleus by a straight line that is fitted to the measured shifts of 27 sites. How well it ranks similar crystals hasn't been tested.", "Spin–orbit coupling is left out, which can move the gradients at and beside Sn. In our tests it moved some heavy elements' by next to nothing, and Bi's in Bi₂Se₃ by over half."], "values": {"sites": {"Sn": {"isomer_shift_mm_per_s": 1.88, "quadrupole_splitting_mm_per_s": -0.1, "Vzz_1e21_V_per_m2": 1.17, "asymmetry": 0.17, "Vzz_axis": "towards a neighbouring S"}}}, "structure": {"cell": {"a": 7.819, "b": 7.861, "c": 6.824, "beta": 124.84}, "sites": [["Cu", "2a", 0, 0, 0], ["Cu", "4b", 0.0239, 0.2626, 0.5226], ["Sn", "2a", 0.5204, 0, 0.009], ["Se", "2a", 0.1187, 0, 0.7437], ["Se", "4b", 0.1497, 0.2336, 0.276], ["S", "2a", 0.648, 0, 0.7507]], "relaxed_in": "r²SCAN", "starting_structure": "a calculated one from the Open Quantum Materials Database"}, "ground_state": {"method": "r²SCAN", "program": "dft", "energy_above_hull_meV_per_atom": 2, "magnetic_order": "none"}, "notes_on_the_results": {"notes": ["By Löwdin's projections, Sn's valence shell holds 1.33 s and 2.00 p electrons, of which the p orbital along the axis of Vzz holds 0.65 electrons, and the two across it 0.68 each on average. These counts move charge from anions to cations, so they compare only between sites with like neighbours, and to about 0.03 electron. In our tests an imbalance of under 0.2 electron followed the gradient poorly. In a few test crystals an s electron was worth about +3.6 mm/s of shift, and a p electron −0.4."]}, "run_times": {"this_property": ["r²SCAN single point with electric field gradients, 2 runs (8 atoms): 33 s (1,024 k-points) and 60 s (2,304 k-points) on 16 vCPUs (AMD EPYC).", "r²SCAN single point (8 atoms, 600 k-points): 26 s on 16 vCPUs (AMD EPYC).", "Together these used 32 vCPU-minutes."]}}